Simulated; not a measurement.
{"formula": "Pd2IrSe6", "space_group": "C2/m", "property": "optical response and colour of a metal", "method": {"name": "r²SCAN+rVV10", "program": "dft", "known_error": "In our tests on 21 metals, its reflectance near 633 nm missed the measured one by 4 percentage points in the median, but by 19 to 28 in copper, TiN and AuAl₂, and in an earlier test by 38 in VN."}, "notes": ["The spectrum is that of independent particles, without local fields or spin–orbit coupling. The free electrons' damping isn't calculated, but taken as 0.1 eV. The transitions between bands are smeared by 0.1 eV, and their lifetimes, which would smooth peaks and dips, are left out.", "A reflectance is a flat surface's at normal incidence, and the colour is that of its mirror reflection in daylight. They and ε are means over polarisations. The film is free-standing and has that mean ε, and the sunlight is AM1.5G. The sphere is far smaller than the wavelength, and a value for a range is a mean over photon energy.", "Local fields would change ε most for light polarised perpendicular to its layers.", "The lowest plasmon is taken as the first energy at which ε₁ rises through zero with an ε₂ under 2, or under 5 if that zero is sharp. The strongest peak of energy loss can lie far higher. Over 8 eV ε₁ often grazes zero, so the plasmon can be many eV wide, and another zero could have counted. Its energy hasn't been tested against measurement."], "caution": "The crystal's structure or ground state is in some doubt; see the notes after the results.", "values": {"unscreened_plasma_energy_of_free_electrons_eV": 3.54, "least_unscreened_plasma_energy_over_polarisations_eV": 2.79, "polarisation_of_plasmon_and_onset": "in the direction in which the crystal conducts best", "lowest_plasmon_eV": 21.24, "interband_onset_eV": null, "reflectance_percent": {"450 nm": 56, "550 nm": 57, "633 nm": 60, "650 nm": 59}, "permittivity_at_633_nm": {"ε1": -4.4, "ε2": 22}, "interband_ε2": {"0.5 eV": 37, "0.75 eV": 39, "1 eV": 44, "1.25 eV": 37, "1.5 eV": 28, "2 eV": 21, "3 eV": 11, "5 eV": 4.6}, "plasmonic_quality_−ε1/ε2_at_633_nm": 0.2, "colour_CIELAB": {"L*": 80, "a*": 1, "b*": 2, "C*": 2}, "sunlight_absorbed_by_an_opaque_piece_percent": 41, "daylight_through_a_10_nm_film_percent": 24, "width_of_hyperbolic_range_eV": 0.0, "absorption_of_a_small_sphere_in_water_um2_per_um3": {"400 to 700 nm": 17, "700 to 1350 nm": 4.4}, "mean_interband_ε2_from_800_to_2500_nm": 38}, "structure": {"cell": {"a": 11.861, "b": 3.722, "c": 8.152, "beta": 94.54}, "sites": [["Pd", "4i", 0.3321, 0, 0.6686], ["Ir", "2a", 0, 0, 0], ["Se", "4i", 0.1961, 0, 0.1297], ["Se", "4i", 0.1347, 0, 0.5281], ["Se", "4i", 0.5298, 0, 0.8061]], "relaxed_in": "r²SCAN+rVV10", "starting_structure": "a calculated one from the Alexandria database"}, "ground_state": {"method": "r²SCAN+rVV10", "program": "dft", "energy_above_hull_meV_per_atom": 11, "magnetic_order": "none"}, "notes_on_the_results": {"notes": ["The free electrons' plasma energy is 3.54 eV (3.9 at 36° from c, 3.8 along b and 2.8 at 31° from a). The plasmon is given for light polarised in the direction in which the crystal conducts best. That polarisation's ε₁ first rises through zero at 0.53 eV, but with an ε₂ of 48 that is too damped to count as a plasmon. The lowest zero that is sharp, or has little loss, is the plasmon at 21.24 eV.", "Up to 8 eV, the mean ε₂ of the transitions between bands has a local peak of 44 at 1.0 eV. For light polarised in the direction in which the crystal conducts best, the ε₂ of the transitions between bands is already over 1 at 0.3 eV, the lowest energy that is looked at, so no onset is given. A clear window, in which it stays under 1 just above the plasmon, is looked for only where the plasmon lies under 5 eV.", "At 633 nm, by axis, ε is −10 + 24i at 36° from c, −7.5 + 22i along b and 4.4 + 21i at 31° from a. Depending on the polarisation, the reflectance runs from 51 to 65%, a contrast of 14 points.", "The absorption of a small sphere of it in water has no strong, clear peak between 0.5 and 5 eV, but rises to 104 μm² per μm³ by 5 eV. The sphere's plasmon needs ε₁ near −3.5 and a small ε₂.", "From 1.07 eV to 2.45 eV, ε₁ is negative for one polarisation and positive for another, and that is the widest of several such stretches. But to count as hyperbolic it has to be larger in size than ε₂ in both, and no such range is 0.05 eV wide. Within that stretch it comes nearest at 1.80 eV, where ε is −8.2 + 27i at 34° from c and 5.8 + 20i at 29° from a.", "The remaining notes are on the crystal's structure and ground state.", "The crystal's relaxation moved far from the starting structure."]}, "run_times": {"this_property": ["r²SCAN+rVV10 single point with independent-particle optics (9 atoms, 384 k-points, 142 bands, k·p interpolation between the k-points): 71 s on 16 vCPUs (AMD EPYC)."]}}